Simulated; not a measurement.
{"formula": "CeCu3Fe4O12", "space_group": "Im-3", "property": "altermagnetism and spin splitting", "method": {"name": "r²SCAN+U (U = 1 eV on Ce and 2.5 eV on Fe)", "program": "dft", "known_error": "Its classing of a given order agreed with a second analysis for all 137 antiferromagnets in our tests, so it is as sure as the calculated order and structure."}, "notes": ["In the calculated order, spins are opposed in all of the Fe–Fe pairs at 3.70 Å and in none at 5.23 Å. The real crystal's pattern can be another.", "The remaining notes are on the crystal's structure and ground state.", "r²SCAN binds monovalent Cu in oxides too weakly against divalent Cu and the metal, by about 0.1 eV for each Cu atom in our test against measurement. So it makes Cu₂O unstable against CuO and Cu, though the real one is stable.", "r²SCAN+U can choose the wrong magnetic order, or give one to a crystal that really has none."], "caution": "The crystal's structure or ground state is in some doubt; see the notes after the results.", "values": {"is_altermagnet": false, "largest_spin_moment_within_a_sphere_μB": 3.89}, "structure": {"cell": {"a": 7.4}, "sites": [["Ce", "2a", 0, 0, 0], ["Cu", "6b", 0, 0.5, 0.5], ["Fe", "8c", 0.25, 0.25, 0.25], ["O", "24g", 0, 0.1659, 0.3052]], "relaxed_in": "r²SCAN+U (U = 1 eV on Ce and 2.5 eV on Fe)", "starting_structure": "a calculated one from the Materials Project"}, "ground_state": {"method": "r²SCAN+U", "program": "dft", "energy_above_hull_meV_per_atom": 44, "magnetic_order": "antiferromagnetic"}, "notes_on_the_results": {"notes": ["It isn't an altermagnet, since a translation takes one spin's atoms to the other's, which makes the two spins' bands the same at every k-point. None of the orders that were searched is one.", "The remaining notes are on the crystal's structure and ground state.", "Against the structure on which the magnetic orders were first compared, the lowest one's relaxation shifts atoms by up to 0.06 Å.", "The ground state's Fermi level lies about 0.1 eV above a gap of about 0.6 eV, with 2 electrons between them for every 40 atoms.", "The crystal comes out as a metal with its U, which suits insulators: a U favours moments, and an order of charges or orbitals that would open a gap can be missed."]}}